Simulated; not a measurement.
{"title": "the first reaction of H₂O₂ near the Si–Si chain bond of (*Si)(*SiH)SiF₂, on Si(110), with one H on each top Si atom (after 1 HF)", "sort": "an etchant's first reaction at a bond", "process": "chemical etching, by neutral molecules or atoms in a vacuum, with no ions, light or solvent", "equation": "the surface + H₂O₂(g) → H₂O (near the surface, with no covalent bond to it) + O (on the site's own Si49 and its neighbour Si58), with the surface's Si49–Si58 (the named bond) parted", "notation": "A star marks an atom that is bound to the rest of the solid, a dot a dangling bond, and (g) one molecule or atom in the gas.", "surface": "Si(110), with one H on each top Si atom. On the reacting Si atom, F took the place of H. The surface had already been through (*Si)(*SiH)₂SiF + HF(g) → (*Si)(*SiH)SiF₂ + *SiH₂. Each earlier step gave the lowest such product that a search found, whatever its barrier.", "molecules": ["H₂O₂, hydrogen peroxide"], "method": {"slab": "The slab was cut from the bulk crystal, with 5 atomic layers and an H-capped back. The lowest layer and its H are held. For this record DFT relaxed all but the 24 held atoms of the slab's 86 (Si₆₀H₂₄F₂), in a periodic cell of 11.53 by 10.87 Å at 90° (1.25 nm²) that is 27.5 Å high. The cell's sides and the held atoms' places were set beforehand, with our DFT code, another plane-wave PAW code.", "dft": "Plane-wave PAW DFT in VASP 6.6.1, with a cutoff of 500 eV, a 2×2 mesh of k-points shifted from Γ by 0.5 and 0.5 of a step, Gaussian smearing of 0.01 eV and a dipole correction. Each gas is one molecule in a box, at the same cutoff. The PAW datasets are VASP's F_GW_new, H_GW, O_GW_new and Si, whose projectors are applied in real space on slabs. Structures were converged on r²SCAN+rVV10's own forces, to 0.03 eV/Å unless a doubt says otherwise, by our optimiser, in which a learned potential only chooses the next point. Each energy is then a single point from a fresh start, with its total moment held at a whole number. Where a closed shell on a slab had orbitals that polarise easily, or a narrow gap, a start with opposed moments was tried too, and a triplet if that won, if the gap was narrow or, in r²SCAN+rVV10, if one atom had filled and empty levels close together. A molecule with a small gap was tried at other total moments. Other methods began from r²SCAN+rVV10's moments, and on a slab kept an open shell's total. The lowest state is given, and that search can miss a lower one. The values in HSE06-D3(BJ), rev-vdW-DF2 and RPBE are such single points on r²SCAN+rVV10's structures, and not those methods' own minima or saddles. RPBE has no dispersion term, so can put a state that dispersion binds, as it does a large adsorbed molecule, far too high. Short launches in RPBE start each run, seed its spins, and print the charges of r²SCAN+rVV10's orbitals, which they then hold still. Their energies and forces, of which VASP can warn, aren't used. HSE06's exact exchange is on VASP's coarser grid (PRECFOCK = Fast), which by an estimate puts about 1% of such cases off by 0.02 to 0.05 eV, or over 10% of a small value.", "search": "Paths were searched with the potential PET-MAD (PET-MAD-S 1.6, learned from r²SCAN without spin), with D3(BJ) added. From 3 choices of reacting atoms it relaxed 112 poses with the bonds half made, tried to climb from 16 of them to saddles, and drove the bonds from 10 other starts, and found 13 paths, repeats included. The choices were of these sorts: end on; side on. 4 of the lowest paths were then tried in DFT. The record gives one that runs downhill from the gas if there is one, and otherwise the lowest, preferring those without side reactions. Each saddle has a negative curvature in DFT, and was followed down on both sides. A lower path, or another reaction altogether, may exist. Any barrier between the gas and the path's start wasn't searched for in DFT. Beside those counts, a second search from 40 new starts, with another learned potential, offered DFT no further path. Paths that begin after some other reaction were refused.", "clusters": "A value “on a cluster” is the slab's in HSE06-D3(BJ), plus the named method's less HSE06-D3(BJ)'s on H16F2O2Si6, which is cut from each structure around the reacting atoms, with H on its 10 cut bonds. A gas is its own cluster. Those runs are PySCF's, all-electron and scalar-relativistic (X2C), with density fitting and no counterpoise correction. The functionals are in x2c-TZVPPall with added diffuse functions, and the VV10 and rVV10 terms are evaluated on densities that were converged without them. CCSD(T) is on restricted Hartree–Fock orbitals in x2c-TZVPPall, with a frozen core, and without the empty natural orbitals that MP2 and HSE06 hardly fill. MP2 adds those orbitals and the step to x2c-QZVPPall with diffuse functions, without extrapolating. Whatever the cluster leaves out, such as most of a molecule's binding by dispersion, stays the hybrid's. As a test of the cut, the change from r²SCAN+rVV10 to HSE06-D3(BJ) in the barrier differs by 0.02 eV between cluster and slab, or 8% of that value. In six steps of deposition, ωB97M-V's values on a cluster lay a mean 0.07 eV (6%) from its values on the whole slab in our DFT code, mostly binding more, and 0.19 eV (25%) for one adsorption.", "zero_point_terms": "They are harmonic, from the vibrations of 13 atoms at and around the reacting bonds, with all the others held. DFT's are from central differences of 0.03 Å, which soften the turning of an X–H, so that a free H₂'s or HF's reads up to about 200i cm⁻¹. "}, "known_errors": ["Where 17 saddles from the same search were set against experiments, mostly for small molecules on silicon and metals, r²SCAN+rVV10's energy from the gas was off by 0.38 eV on average (70% of their mean size), and too low in 16. Against seven measured activation energies of eliminations from silanes, halodisilanes and germanes in the gas, r²SCAN+rVV10 with zero-point terms was off by 0.18 eV on average (8%), and missed our mark on the changes between like reactions (0.28 eV off, or about 100% of their mean size). On those molecules ωB97M-V (7%) and CCSD(T) (5%) met our marks. The highest step of one atom's removal didn't predict the measured activation energies of eight whole etches of Si and SiO₂, and missed our mark. Three of those, all by halogens or their atoms, had a stage for which no path to a stable product was found, and the other five were off by 0.8 eV on average (about 80%). These checks, and any counts of repeated searches, are from calculations in our DFT code, another code. The quickest 26 of 28 steps that were searched afresh in both codes had the same sort of outcome, though in one a search found only a part of the path. Their r²SCAN+rVV10 barriers and other energies differed by a mean 0.018 eV (under 2%), and by at most 0.05 eV but for two reaction energies (0.13 and 0.28 eV), whose searches probably found different products. The other 2 weren't compared.", "In a random 44 steps with a whole barrier, a harder search from another seed moved that by a mean 0.04 eV (3%), and lowered no highest saddle by over 0.05 eV, but in two it found only a barrier 0.3 or 0.5 eV (5 or 48%) higher. Of eight with a partial or stray path, it lowered one by 1.05 eV (75% of those barriers' mean). Of 11 with no barrier, it gave a saddle in one. ", "Energies are electronic ones, extrapolated to no smearing, with no zero-point, thermal or entropy terms and no spin–orbit coupling. They hold for this slab and coverage, and the slab's size wasn't varied for this case.", "A surface that earlier steps prepared may not be in its lowest form. ", "Only this bond was searched, so the etchant may react more easily at another. ", "An earlier step can leave the site far uphill, by up to 4 eV on diamond and SiC and about 1 eV on H-ended (110) faces of Si and Ge. The next step can relieve that strain, which may then be half or more of its reaction energy."], "doubts": ["Some of these results are doubtful; see the notes after them."], "reacting_bonds": {"mechanism_searched": "A search for the cleavage of just this bond found no path from the whole etchant and surface. So this one asked only for one O–O bond's parting beside it, and the equation tells what followed.", "how_the_search_began": "side on", "bonds_to_break": ["O87–O88"], "pairs_that_the_search_drew_together": ["Si49–O87", "Si58–O88"], "bonds_free_to_break_or_stay": ["Si49–Si58"]}, "outcome": "One saddle was found on the path.", "values": [{"quantity": "barrier", "definition": "The energy of the saddle less that of the adsorbed complex. The path itself starts 0.06 eV above the latter, and no barrier between those two was calculated.", "eV": {"r²SCAN+rVV10": 0.27, "CCSD(T) on a cluster": 0.68, "HSE06-D3(BJ)": 0.63, "rev-vdW-DF2": 0.21, "RPBE": 0.43, "ωB97M-V on a cluster": 0.82}, "agreement": "The slab's 3 methods with dispersion span 0.42 eV, or 156% of r²SCAN+rVV10's value.", "zero_point_term_to_add_eV": {"r²SCAN+rVV10": -0.03}}, {"quantity": "saddle's energy from the gas", "definition": "The energy of the saddle less that of the reactants apart. It's negative where the saddle lies below the gas's level.", "eV": {"r²SCAN+rVV10": -0.08, "CCSD(T) on a cluster": 0.39, "HSE06-D3(BJ)": 0.35, "rev-vdW-DF2": -0.1, "RPBE": 0.44, "ωB97M-V on a cluster": 0.51}, "agreement": "The slab's 3 methods with dispersion disagree on the sign, and span 0.45 eV. RPBE, without dispersion, has the opposite sign to r²SCAN+rVV10. CCSD(T) on a cluster has the opposite sign to r²SCAN+rVV10. ωB97M-V on a cluster has the opposite sign to r²SCAN+rVV10.", "zero_point_term_to_add_eV": {"r²SCAN+rVV10": 0.01}}, {"quantity": "reverse barrier", "definition": "The energy of the saddle less that of the path's end.", "eV": {"r²SCAN+rVV10": 5.54, "CCSD(T) on a cluster": 6.18, "HSE06-D3(BJ)": 5.81, "rev-vdW-DF2": 5.12, "RPBE": 5.1, "ωB97M-V on a cluster": 6.25}, "agreement": "The slab's 3 methods with dispersion span 0.69 eV, or 12% of r²SCAN+rVV10's value.", "zero_point_term_to_add_eV": {"r²SCAN+rVV10": -0.04}}, {"quantity": "adsorption energy", "definition": "The energy of the adsorbed complex less that of the reactants apart. It's negative where the gas binds, before it reacts. Only places near the reacting sites were searched.", "eV": {"r²SCAN+rVV10": -0.36, "CCSD(T) on a cluster": -0.29, "HSE06-D3(BJ)": -0.28, "rev-vdW-DF2": -0.31, "RPBE": 0.01, "ωB97M-V on a cluster": -0.31}, "agreement": "The slab's 3 methods with dispersion agree on the sign, and span 0.08 eV, or 22% of r²SCAN+rVV10's value.", "zero_point_term_to_add_eV": {"r²SCAN+rVV10": 0.05}}, {"quantity": "reaction energy", "definition": "The energy of the path's end less that of the reactants apart. It's negative where the step releases energy. The product is the minimum in which this path ends, and may not be the lowest.", "eV": {"r²SCAN+rVV10": -5.62, "CCSD(T) on a cluster": -5.79, "HSE06-D3(BJ)": -5.47, "rev-vdW-DF2": -5.22, "RPBE": -4.65, "ωB97M-V on a cluster": -5.74}, "agreement": "The slab's 3 methods with dispersion agree on the sign, and span 0.40 eV, or 7% of r²SCAN+rVV10's value. RPBE, without dispersion, has the same sign as r²SCAN+rVV10.", "zero_point_term_to_add_eV": {"r²SCAN+rVV10": 0.05}}], "rate_constants": {"about": "log₁₀ of rates in s⁻¹ over one saddle at one site, by harmonic transition-state theory. Each takes its method's energies, and r²SCAN+rVV10's quantum vibrations of the atoms that the zero-point terms cover, with those under 50 cm⁻¹ raised to that. The spread is that of the methods with dispersion. It isn't the whole error, since tunnelling, other paths, anharmonic motion and the other atoms' entropy are left out. None is given where a barrier is too low for the theory, or from a molecule that the method binds by under 3kT. They haven't been checked against measurements, and aren't rates of growth or etching.", "tables": [{"of": "From the gas over the saddle. It's for a free site and an ideal gas at 1 Torr, and holds while adsorbed molecules mostly desorb again. None is given where they would mostly fill the site.", "rates": [{"celsius": 25, "log10_per_second": {"r²SCAN+rVV10": 2.5, "CCSD(T) on a cluster": -5.5, "HSE06-D3(BJ)": -4.7, "rev-vdW-DF2": 2.9, "RPBE": -6.3, "ωB97M-V on a cluster": -7.5}, "spread_in_decades": 10.4}, {"celsius": 250, "log10_per_second": {"r²SCAN+rVV10": 2.2, "CCSD(T) on a cluster": -2.4, "HSE06-D3(BJ)": -2.0, "rev-vdW-DF2": 2.3, "RPBE": -2.9, "ωB97M-V on a cluster": -3.6}, "spread_in_decades": 5.9}, {"celsius": 600, "log10_per_second": {"r²SCAN+rVV10": 2.2, "CCSD(T) on a cluster": -0.6, "HSE06-D3(BJ)": -0.3, "rev-vdW-DF2": 2.3, "RPBE": -0.9, "ωB97M-V on a cluster": -1.3}, "spread_in_decades": 3.6}]}, {"of": "From the adsorbed complex over the saddle. The molecule can desorb instead, so this doesn't rank gases by how readily they react.", "rates": [{"celsius": 25, "log10_per_second": {"r²SCAN+rVV10": 7.5, "CCSD(T) on a cluster": 0.5, "HSE06-D3(BJ)": 1.5, "rev-vdW-DF2": 8.5, "RPBE": null, "ωB97M-V on a cluster": -1.8}, "spread_in_decades": 10.3}, {"celsius": 250, "log10_per_second": {"r²SCAN+rVV10": 9.2, "CCSD(T) on a cluster": 5.2, "HSE06-D3(BJ)": 5.8, "rev-vdW-DF2": 9.8, "RPBE": null, "ωB97M-V on a cluster": 3.9}, "spread_in_decades": 5.9}, {"celsius": 600, "log10_per_second": {"r²SCAN+rVV10": 10.1, "CCSD(T) on a cluster": 7.7, "HSE06-D3(BJ)": 8.1, "rev-vdW-DF2": 10.4, "RPBE": null, "ωB97M-V on a cluster": 6.9}, "spread_in_decades": 3.5}]}, {"of": "Backwards from the path's end over the saddle.", "rates": [{"celsius": 25, "log10_per_second": {"r²SCAN+rVV10": -81.3, "CCSD(T) on a cluster": -92.1, "HSE06-D3(BJ)": -86.0, "rev-vdW-DF2": -74.2, "RPBE": -73.9, "ωB97M-V on a cluster": -93.4}, "spread_in_decades": 19.2}, {"celsius": 250, "log10_per_second": {"r²SCAN+rVV10": -41.4, "CCSD(T) on a cluster": -47.5, "HSE06-D3(BJ)": -44.1, "rev-vdW-DF2": -37.3, "RPBE": -37.1, "ωB97M-V on a cluster": -48.3}, "spread_in_decades": 11.0}, {"celsius": 600, "log10_per_second": {"r²SCAN+rVV10": -20.2, "CCSD(T) on a cluster": -23.9, "HSE06-D3(BJ)": -21.8, "rev-vdW-DF2": -17.7, "RPBE": -17.6, "ωB97M-V on a cluster": -24.3}, "spread_in_decades": 6.6}]}]}, "states": {"about": "All of these are r²SCAN+rVV10's, unless a key names another method. An atom's number is its place in the cell, and a bonded neighbour is any atom within about 1.3 times the sum of the covalent radii, which at a saddle can be a mere contact. Energies count from the surface before the step, with any arriving gas far away. An imaginary wavenumber is from DFT's curvature along a direction that the optimiser's model gave, so its size is roughly a lower limit. Stiff vibrations are the harmonic ones above 1300 cm⁻¹, of the atoms around the reacting bonds alone. A slab's gap and edges are those of the whole thin slab at its k-points, surface states and underside included, so they aren't the material's own. Those points omit Γ, so they can overstate even the slab's gap, and serve only to compare states. Where a molecule has no bound empty level, its LUMO is a state of its box. The dipole is the whole cell's, and is positive where its positive end is on top. Bader's charges are left out where their basins were doubtful, and on a slab with covalent bonds between like atoms, where their signs can mislead. Hirshfeld's are on another scale, and are usually several times smaller. ", "in_order": [{"state": "the surface before the step", "is": "a minimum", "lengths_Å": {"Si49–Si58": 2.35}, "stiff_vibrations_per_cm": [2154, 2171], "bonded_neighbours_Å": {"Si49": "F85 1.62, F84 1.62, Si58 2.35, Si46 2.38", "Si58": "H81 1.49, Si51 2.35, Si49 2.35, Si40 2.36"}, "hirshfeld_charges_e": {"Si49": 0.3, "Si58": 0.07}, "gap_eV": {"r²SCAN+rVV10": 2.05, "HSE06-D3(BJ)": 2.49}, "band_edges_from_the_vacuum_eV": {"r²SCAN+rVV10": {"highest_filled": -5.5, "lowest_empty": -3.45}, "HSE06-D3(BJ)": {"highest_filled": -5.75, "lowest_empty": -3.26}}, "dipole_e_Å": -0.14}, {"state": "the arriving gas", "is": "a molecule of H₂O₂", "lengths_Å": {"O87–O88": 1.45}, "stiff_vibrations_per_cm": [1326, 1430, 3721, 3733], "bonded_neighbours_Å": {"O87": "H89 0.97, O88 1.45", "O88": "H90 0.97, O87 1.45"}, "hirshfeld_charges_e": {"O87": -0.16, "O88": -0.16}, "homo_lumo_gap_eV": {"r²SCAN+rVV10": 5.91, "HSE06-D3(BJ)": 7.35}}, {"state": "the adsorbed complex", "is": "a minimum off the path, the lowest that was found with the gas whole, which may lie at another site", "energy_eV": -0.36, "lengths_Å": {"O87–O88": 1.45, "H90–F84": 1.92, "O87–Si58": 3.17}, "stiff_vibrations_per_cm": [1348, 1434, 2171, 2174, 3650, 3705], "bonded_neighbours_Å": {"Si58": "H81 1.49, Si51 2.35, Si49 2.35, Si40 2.36", "F84": "Si49 1.63", "O87": "H89 0.97, O88 1.45", "O88": "H90 0.97, O87 1.45", "H90": "O88 0.97"}, "hirshfeld_charges_e": {"Si58": 0.07, "F84": -0.15, "O87": -0.13, "O88": -0.16, "H90": 0.12}, "gap_eV": {"r²SCAN+rVV10": 2.05, "HSE06-D3(BJ)": 2.49}, "dipole_e_Å": -0.27}, {"state": "the path's start", "is": "a minimum", "energy_eV": -0.3, "lengths_Å": {"O87–O88": 1.46, "Si49–O87": 3.18, "Si58–O88": 4.57, "Si49–Si58": 2.36}}, {"state": "the saddle", "is": "a saddle", "energy_eV": -0.08, "lengths_Å": {"O87–O88": 1.64, "Si49–O87": 1.91, "Si58–O88": 4.35, "Si49–Si58": 2.48}, "imaginary_wavenumber_per_cm": 301, "stiff_vibrations_per_cm": [2113, 2165, 3653, 3699], "bonded_neighbours_Å": {"Si49": "F84 1.62, F85 1.65, H86 1.82, O87 1.91, Si46 2.46, Si58 2.48", "Si58": "H81 1.50, Si51 2.34, Si40 2.35, Si49 2.48", "O87": "H89 0.97, Si49 1.91", "O88": "H90 0.97"}, "hirshfeld_charges_e": {"Si49": 0.29, "Si58": 0.07, "O87": -0.07, "O88": -0.18}, "gap_eV": {"r²SCAN+rVV10": 1.39, "HSE06-D3(BJ)": 1.97}, "dipole_e_Å": -0.09}, {"state": "the path's end", "is": "a minimum", "energy_eV": -5.62, "lengths_Å": {"O87–O88": 2.96, "Si49–O87": 1.64, "Si58–O88": 3.75, "Si49–Si58": 2.95}, "stiff_vibrations_per_cm": [1631, 2168, 2205, 3701, 3846], "bonded_neighbours_Å": {"Si49": "F85 1.60, F84 1.60, O87 1.64, Si46 2.37", "Si58": "H81 1.48, O87 1.66, Si51 2.33, Si40 2.35", "O87": "Si49 1.64, Si58 1.66", "O88": "H90 0.96, H89 0.97"}, "hirshfeld_charges_e": {"Si49": 0.42, "Si58": 0.23, "O87": -0.28, "O88": -0.3}, "gap_eV": {"r²SCAN+rVV10": 2.06, "HSE06-D3(BJ)": 2.49}, "dipole_e_Å": -0.15, "other_bonds_since_the_reactants": "Si58–O87 and O88–H89 formed, and O87–H89 parted"}]}, "structures": {"about": "Positions in Å of the reacting groups and the atoms that hold them, with the vacuum along +z. The minima and saddles are r²SCAN+rVV10's. The slab is periodic in its plane, so two bonded atoms may be printed a cell apart.", "the path's start": "Si40 7.65 6.76 12.97; Si46 5.81 2.67 13.04; Si49 6.18 3.71 15.16; Si51 9.69 4.12 14.87; Si58 7.76 5.46 14.93; H81 7.83 6.39 16.09; F84 7.16 2.69 15.96; F85 4.93 3.49 16.18; H86 5.06 5.11 14.58; O87 5.92 5.69 17.63; O88 4.88 5.11 18.45; H89 6.69 5.56 18.20; H90 4.68 4.32 17.92", "the saddle": "Si40 7.64 6.77 12.94; Si46 5.84 2.73 13.10; Si49 6.05 3.74 15.33; Si51 9.66 4.08 14.84; Si58 7.77 5.46 14.88; H81 8.01 6.43 16.01; F84 7.08 2.72 16.08; F85 4.67 3.05 15.91; H86 4.98 5.04 14.67; O87 5.96 4.90 16.84; O88 5.04 4.57 18.15; H89 6.81 4.90 17.31; H90 4.62 3.78 17.77", "the path's end": "Si40 7.68 6.81 12.95; Si46 5.83 2.64 13.06; Si49 5.95 3.52 15.26; Si51 9.62 4.09 14.86; Si58 7.93 5.68 15.00; H81 8.33 6.69 16.01; F84 7.02 2.59 16.00; F85 4.68 3.28 16.19; H86 4.69 4.62 14.23; O87 6.53 5.02 15.58; O88 5.82 6.67 17.94; H89 5.98 6.00 17.26; H90 5.68 6.16 18.74"}, "notes_on_the_results": {"doubts": ["By the path's end, O87–H89 parted too. The search didn't ask for that, and the energies include it."]}, "run_times": ["search for the lowest product with the learned potential PET-MAD and D3(BJ), 2 runs (86 to 90 atoms): 248 to 384 s each on 16 vCPUs (AMD EPYC, Intel Xeon).", "relaxations with the learned potential PET-MAD and D3(BJ) (86 atoms): 125 s on 8 vCPUs (AMD EPYC).", "search for the step's paths with the learned potential PET-MAD and D3(BJ), 2 runs (90 atoms): 1,442 to 5,142 s each on 16 vCPUs (AMD EPYC, Intel Xeon).", "starts for a second search with the learned potential PET-MAD and D3(BJ), 2 runs (90 atoms): 262 to 343 s each on 8 vCPUs (AMD EPYC).", "searches for saddles and their ends with a learned potential, and not DFT, 2 runs (90 atoms): 180 to 187 s each on one shared H100.", "single points of a molecule or a capped cluster in HSE06-D3(BJ), ωB97M-V, r²SCAN+rVV10, in a triple-zeta basis, in PySCF, 5 runs (4 to 26 atoms): 19 to 415 s each on 8 vCPUs (AMD EPYC, Intel Xeon).", "CCSD(T) of a molecule or a capped cluster in a triple-zeta basis, with MP2 in a quadruple-zeta one, in PySCF, 4 runs (22 to 26 atoms): 624 to 3,008 s each on 16 vCPUs (AMD EPYC, Intel Xeon).", "CCSD(T) of a molecule or a capped cluster in a triple-zeta basis, with MP2 in a quadruple-zeta one, in PySCF (4 atoms): 10 s on 8 vCPUs (AMD EPYC).", "search for open lines to the bond with the learned potential PET-MAD and D3(BJ) (90 atoms): 891 s on 16 vCPUs (AMD EPYC).", "search for an intact product with the learned potential PET-MAD and D3(BJ) (90 atoms): 711 s on 16 vCPUs (AMD EPYC)."]}